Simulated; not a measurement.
{"material": "P6₃/mmc Ru(0001) on P6₃/mmc RhTe(10-10)", "family": "joints between two conductors", "design": {"substrate": "RhTe", "film": "Ru", "fit": 1}, "method": "One abrupt interface between two stoichiometric slabs in vacuum, at 0 K, with the film strained to the substrate. Indices are on the axes of each space group's standard setting. Each crystal was relaxed beforehand in r²SCAN+rVV10 in VASP. The learned potential PET-MAD ranked its faces and endings, and with D3 chose the arrangement, and but for magnetic metals and some other magnets set the film's thinning and inner displacements and each slab's far face, which DFT holds as they are. r²SCAN+rVV10 in our DFT code (PAW, 480 eV, dipole correction) relaxed up to 6 Å on each side of the interface, and the same atoms of each slab alone, for up to three pairs of endings. The values are those of the pair with the highest work of separation less the cost of its two cuts, which is the potential's less what the bare slabs gain in DFT.", "check_against_measurements": {"summary": "The works were compared with published values for 30 pairs. The 6 pairs of solid elements, whose values rest on estimated surface energies, were 0.27 J/m² off (root mean square), but the 24 of a metal on a carbide, nitride or boride, mostly measured as liquid drops and then raised by 28% (the median by which the solid metals' calculated surface energies exceed their liquids' measured surface tensions), were 1.3 J/m² too high on average, and their differences hardly beat predicting none (1.15 against 1.26 J/m²). The work functions of 41 faces, nearly all of elements, were 0.31 eV off, and 0.11 eV too low on average. Works between other compounds, and the distance, are unchecked. About a fifth of the library was added after this comparison: most of its magnets, ordered alloys and semimetals, every crystal of over 24 atoms, and those with Pr, Nd or a noble gas.", "properties": {"work of separation": {"bar": "missed, with an error in a change of 1.18 J/m², against a bar of 0.45 and 1.44 for predicting no change", "least_change_taken_as_resolved": "1.45 J/m²"}, "contact potential": {"bar": "missed, with an error in a change of 0.41 eV, against a bar of 0.30 and 0.82 for predicting no change", "least_change_taken_as_resolved": "0.45 eV"}}}, "warnings": ["Nothing tests how far the two crystals would react in time, or whether this interface could be grown. Other faces, endings or oxygen contents can give very different values."], "substrate": {"formula": "RhTe", "space_group": "P6_3/mmc", "lattice_lengths_A": [4.006, 4.006, 5.693], "face": "(10-10)", "cells_in_the_ending": 1, "outer_planes_before_relaxing": "Te, Rh₂ at 1.2 Å, Te at 2.3 Å", "on_the_relaxed_bare_face": "each element's outermost atom lies at a depth of 0.0 Å for Te and 1.2 Å for Rh", "bare_work_function_eV": 4.79}, "film": {"formula": "Ru", "space_group": "P6_3/mmc", "lattice_lengths_A": [2.699, 2.699, 4.267], "face": "(0001)", "cells_in_the_ending": 1, "outer_planes_before_relaxing": "Ru, Ru at 2.1 Å", "note": "The lattice lengths are the unstrained crystal's, and the bare levels the strained film's.", "bare_work_function_eV": 5.14}, "fit": "11 cells of Ru(0001) on 3 of RhTe(10-10), with [5-4-10] along [1-21-3], in 68.4 Å² and 114 atoms; the film is strained by +2.3% and −3.6% in the plane and +0.6% along its normal", "values": {"work_of_separation_J_per_m2": 2.4, "shortest_distance_across_A": 2.52, "contact_potential_eV": 0.34}, "standard_errors": {}, "definitions": {"work_of_separation_J_per_m2": "The energy to part the interface into two relaxed slabs, with the film still strained.", "shortest_distance_across_A": "The shortest distance between an atom of the substrate and one of the film.", "contact_potential_eV": "The film's work function less the substrate's, on the bare faces that join."}, "search": ["the learned potential PET-MAD, with D3's dispersion, relaxed 32 placings, and has a work of separation of 2.44 J/m² for this one", "RhTe ends, before relaxing and in one cell of its face, in Te, Rh₂ at 1.2 Å, Te at 2.3 Å", "Ru ends, before relaxing and in one cell of its face, in Ru, Ru at 2.1 Å"], "other_endings": [], "bonding": "shortest distance across 2.52 Å (Ru–Te, the film's atom first); contacts within 1.17 times their covalent radii and 0.7 Å of both atoms' shortest: Ru–Te 11.7 per nm² at 2.52–2.99 Å, Ru–Rh 21.9 per nm² at 2.54–3.23 Å", "structure": {"cell_A": [[4.006, 5.693, 0.0], [-8.012, 5.693, 0.0], [0.0, 0.0, 38.4]], "symbols": "Te Rh Rh Te Te Rh Rh Te Te Rh Rh Te Te Rh Rh Te Te Rh Rh Te Te Rh Rh Te Te Rh Rh Te Te Rh Rh Te Te Rh Rh Te Te Rh Rh Te Te Rh Rh Te Te Rh Rh Te Ru Ru Ru Ru Ru Ru Ru Ru Ru Ru Ru Ru Ru Ru Ru Ru Ru Ru Ru Ru Ru Ru Ru Ru Ru Ru Ru Ru Ru Ru Ru Ru Ru Ru Ru Ru Ru Ru Ru Ru Ru Ru Ru Ru Ru Ru Ru Ru Ru Ru Ru Ru Ru Ru Ru Ru Ru Ru Ru Ru Ru Ru Ru Ru Ru Ru", "substrate_atoms": 48, "positions_from_the_learned_potential_A": [[-4.01, 7.11, 6.69], [-2.01, 5.74, 7.93], [-2.0, 8.49, 7.93], [-4.01, 4.27, 8.89], [-2.0, 7.12, 10.15], [-0.0, 5.69, 11.24], [-4.01, 2.85, 11.24], [-2.0, 9.96, 12.41], [-4.01, 7.12, 13.57], [-2.09, 5.67, 14.69], [-2.0, 8.51, 14.81], [-4.0, 4.19, 15.96], [-2.19, 6.97, 17.02], [-3.95, 5.47, 18.7], [-4.22, 8.07, 18.8], [-1.98, 9.51, 19.0], [-0.0, 1.42, 6.69], [-6.01, 5.74, 7.93], [-6.01, 8.49, 7.93], [-4.01, 9.96, 8.89], [-6.01, 7.12, 10.15], [-4.01, 5.69, 11.24], [-4.01, 8.54, 11.24], [2.0, 4.27, 12.41], [0.0, 1.42, 13.57], [-5.97, 5.66, 14.7], [-6.02, 8.5, 14.82], [-4.02, 9.96, 15.74], [-5.98, 6.93, 17.11], [-3.95, 10.9, 18.14], [0.2, 2.09, 18.85], [1.83, 4.14, 18.86], [-0.0, 7.11, 6.69], [2.0, 5.74, 7.93], [-2.0, 2.79, 7.93], [-0.0, 4.27, 8.89], [2.0, 7.12, 10.15], [-4.01, 11.38, 11.24], [0.0, 2.85, 11.24], [-2.0, 4.27, 12.41], [0.0, 7.12, 13.57], [2.03, 5.7, 14.64], [-1.97, 2.84, 14.83], [0.01, 4.38, 15.74], [-1.85, 1.43, 17.11], [0.0, 5.85, 17.94], [-3.6, 2.63, 18.87], [-1.57, 4.18, 19.04], [-4.05, 5.45, 31.71], [-5.6, 5.3, 29.64], [-4.04, 5.46, 27.49], [-5.6, 5.31, 25.34], [-4.04, 5.48, 23.21], [-5.55, 5.37, 21.09], [-4.42, 8.04, 31.71], [-5.96, 7.89, 29.64], [-4.4, 8.05, 27.49], [-5.95, 7.89, 25.35], [-4.39, 8.05, 23.18], [-5.98, 7.91, 21.03], [-2.23, 9.59, 31.71], [-3.78, 9.45, 29.64], [-2.22, 9.6, 27.49], [-3.76, 9.44, 25.36], [-2.22, 9.61, 23.18], [-3.79, 9.46, 21.09], [1.05, 3.38, 31.71], [-0.5, 3.23, 29.64], [1.06, 3.39, 27.49], [-0.5, 3.24, 25.35], [1.09, 3.38, 23.24], [-0.4, 3.18, 21.19], [3.23, 4.94, 31.71], [1.69, 4.79, 29.64], [3.25, 4.94, 27.49], [1.69, 4.8, 25.37], [3.28, 4.94, 23.24], [1.71, 4.85, 21.26], [-6.6, 6.49, 31.71], [-0.13, 0.65, 29.64], [-6.59, 6.5, 27.49], [-0.12, 0.65, 25.36], [-6.59, 6.51, 23.16], [-0.13, 0.64, 21.06], [-1.5, 4.42, 31.71], [-3.05, 4.27, 29.64], [-1.49, 4.43, 27.49], [-3.05, 4.28, 25.36], [-1.5, 4.44, 23.19], [-3.13, 4.28, 21.11], [0.68, 5.97, 31.71], [-0.86, 5.82, 29.64], [0.7, 5.98, 27.49], [-0.87, 5.82, 25.37], [0.66, 6.0, 23.25], [-0.82, 5.85, 21.07], [-1.14, 1.83, 31.71], [1.32, 7.37, 29.64], [-1.12, 1.84, 27.49], [1.33, 7.38, 25.37], [-1.11, 1.82, 23.21], [1.33, 7.37, 21.15], [-1.87, 7.01, 31.71], [-3.41, 6.86, 29.64], [-1.85, 7.01, 27.49], [-3.41, 6.86, 25.35], [-1.85, 6.99, 23.19], [-3.39, 6.86, 21.05], [-3.69, 2.87, 31.71], [-1.23, 8.41, 29.64], [-3.67, 2.87, 27.49], [-1.23, 8.41, 25.35], [-3.65, 2.87, 23.24], [-1.15, 8.35, 21.16]], "relaxed_positions_A": [[-4.01, 7.11, 6.69], [-2.01, 5.74, 7.93], [-2.0, 8.49, 7.93], [-4.01, 4.27, 8.89], [-2.0, 7.12, 10.15], [-0.0, 5.69, 11.24], [-4.01, 2.85, 11.24], [-2.0, 9.96, 12.41], [-4.01, 7.12, 13.57], [-2.03, 5.7, 14.61], [-2.03, 8.54, 14.81], [-4.04, 4.29, 15.89], [-2.12, 6.97, 16.93], [-3.95, 5.4, 18.8], [-4.19, 7.99, 18.92], [-1.77, 9.23, 18.97], [-0.0, 1.42, 6.69], [-6.01, 5.74, 7.93], [-6.01, 8.49, 7.93], [-4.01, 9.96, 8.89], [-6.01, 7.12, 10.15], [-4.01, 5.69, 11.24], [-4.01, 8.54, 11.24], [2.0, 4.27, 12.41], [0.0, 1.42, 13.57], [-5.99, 5.73, 14.73], [-6.01, 8.53, 14.82], [-3.99, 10.01, 15.92], [-6.02, 6.93, 17.22], [-3.68, 10.81, 18.66], [0.02, 2.04, 18.88], [1.91, 4.14, 18.87], [-0.0, 7.11, 6.69], [2.0, 5.74, 7.93], [-2.0, 2.79, 7.93], [-0.0, 4.27, 8.89], [2.0, 7.12, 10.15], [-4.01, 11.38, 11.24], [0.0, 2.85, 11.24], [-2.0, 4.27, 12.41], [0.0, 7.12, 13.57], [2.05, 5.71, 14.65], [-2.07, 2.87, 14.77], [0.01, 4.32, 15.71], [-1.89, 1.53, 17.02], [0.08, 5.81, 17.83], [-3.39, 2.5, 18.98], [-1.54, 4.29, 19.09], [-4.07, 5.4, 31.78], [-5.61, 5.25, 29.71], [-4.05, 5.41, 27.55], [-5.61, 5.25, 25.4], [-4.06, 5.42, 23.25], [-5.6, 5.27, 21.13], [-4.43, 7.99, 31.78], [-5.97, 7.84, 29.71], [-4.41, 7.99, 27.55], [-5.96, 7.83, 25.4], [-4.4, 7.99, 23.24], [-6.02, 7.85, 21.08], [-2.25, 9.54, 31.78], [-3.79, 9.39, 29.71], [-2.23, 9.55, 27.55], [-3.78, 9.38, 25.39], [-2.23, 9.56, 23.24], [-3.79, 9.41, 21.17], [1.03, 3.33, 31.78], [-0.51, 3.18, 29.71], [1.05, 3.34, 27.55], [-0.51, 3.19, 25.4], [1.09, 3.33, 23.29], [-0.43, 3.13, 21.26], [3.22, 4.88, 31.78], [1.67, 4.73, 29.71], [3.23, 4.89, 27.55], [1.68, 4.74, 25.42], [3.27, 4.9, 23.29], [1.7, 4.77, 21.3], [-6.62, 6.43, 31.78], [-0.15, 0.59, 29.71], [-6.6, 6.44, 27.55], [-0.12, 0.59, 25.39], [-6.6, 6.45, 23.2], [-0.12, 0.58, 21.12], [-1.52, 4.36, 31.78], [-3.06, 4.22, 29.71], [-1.5, 4.37, 27.55], [-3.06, 4.23, 25.4], [-1.5, 4.39, 23.27], [-3.1, 4.22, 21.2], [0.67, 5.92, 31.78], [-0.88, 5.77, 29.71], [0.68, 5.92, 27.55], [-0.87, 5.77, 25.42], [0.68, 5.94, 23.31], [-0.83, 5.79, 21.19], [-1.15, 1.78, 31.78], [1.31, 7.32, 29.71], [-1.14, 1.78, 27.55], [1.32, 7.32, 25.43], [-1.12, 1.77, 23.29], [1.34, 7.31, 21.25], [-1.88, 6.95, 31.78], [-3.42, 6.8, 29.71], [-1.86, 6.96, 27.55], [-3.43, 6.8, 25.41], [-1.88, 6.95, 23.26], [-3.4, 6.8, 21.14], [-3.7, 2.81, 31.78], [-1.24, 8.36, 29.71], [-3.69, 2.82, 27.55], [-1.25, 8.36, 25.4], [-3.65, 2.82, 23.31], [-1.17, 8.3, 21.26]], "largest_force_eV_per_A": 0.04}, "run_times": ["structure search with the learned potential PET-MAD and D3 (114 atoms): 161 s on 16 vCPUs (AMD EPYC).", "r²SCAN+rVV10 relaxation of a slab in our DFT code, 3 runs (48 to 114 atoms): 77 to 485 s each on 16 vCPUs (Intel Xeon).", "r²SCAN+rVV10 single point of a slab in our DFT code (114 atoms): 185 s on 60 vCPUs (AMD EPYC).", "r²SCAN+rVV10 single point of a slab in our DFT code, 2 runs (48 to 66 atoms): 73 to 214 s each on 16 vCPUs (AMD EPYC, Intel Xeon)."]}